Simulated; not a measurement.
{"formula": "Rb2MoOBr5", "space_group": "I4mm", "property": "relaxed structure and formation energy", "method": {"name": "r²SCAN+U+rVV10 (U = 2.7 eV on Mo)", "program": "dft", "known_error": "On oxides and halides with a U in our tests, it missed measured formation enthalpies by 0.03 eV per atom and volumes by 2% on average. Its competing phases and elements may have used any of our builds. Put on one zero, their energies agreed within 0.13 meV per atom in nine of ten, but about one magnetic run in fifty ended in another state."}, "notes": ["A learned potential took the relaxation's first steps, and DFT finished it. No distortion of lower symmetry was looked for, except any that an order of spins or orbitals brings, so the crystal may be unstable against one.", "The hull is built from a list of measured and predicted phases of these elements, in the same method. Most of those were relaxed by a learned potential and then loosely by DFT, which in a few left the potential's cell as it was.", "The energies of the metals with a U, and of O₂, F₂ and Cl₂, each have a shift that is fitted to measured formation enthalpies.", "A label such as Br1 counts that element's sites, in the structure's order.", "The formation energy is relative to bcc Rb, Mo's fitted energy, O₂'s fitted energy and solid Br₂.", "Our list of phases has no other structure of this formula, so none was compared.", "Its gap is called direct or indirect in the zone of the magnetic cell, which is twice as large as the crystal's primitive cell and folds its bands.", "r²SCAN+U+rVV10 can choose the wrong magnetic order, or give one to a crystal that really has none.", "A U can give moments to a compound with one d electron that really has none, as it does the metal SrVO₃, and VO₂, whose ions really pair."], "caution": "Some of these results are doubtful; see the notes after them.", "structure": {"cell": {"a": 7.427, "c": 9.984}, "sites": [["Rb", "4b", 0, 0.5, 0], ["Mo", "2a", 0, 0, 0.2273], ["O", "2a", 0, 0, 0.0592], ["Br", "2a", 0, 0, 0.4983], ["Br", "8c", 0.2436, 0.2436, 0.2505]], "relaxed_in": "r²SCAN+U+rVV10 (U = 2.7 eV on Mo)", "before_relaxation": {"source": "a guess, made by putting other elements into another crystal's structure, and relaxing or resizing it with learned potentials", "space_group": "I4mm", "cell": {"a": 7.419, "c": 10.192}, "sites": [["Rb", "4b", 0, 0.5, 0], ["Mo", "2a", 0, 0, 0.2266], ["O", "2a", 0, 0, 0.0618], ["Br", "2a", 0, 0, 0.4921], ["Br", "8c", 0.243, 0.243, 0.2489]]}}, "values": {"formation_energy_eV_per_atom": -1.453, "energy_above_hull_meV_per_atom": 13, "band_gap_eV": 1.93, "gap_is_direct": true, "least_direct_gap_eV": 1.93, "density_g_per_cm3": 4.12, "volume_Å3_per_atom": 30.6, "magnetic_order": "antiferromagnetic", "kind_of_order_is_decided_in_this_method": true, "net_moment_μB_per_formula_unit": 0.0, "dimensions_of_bonding": 3, "is_polar": true, "nearest_neighbours_Å": {"Mo–O": 1.68, "Mo–Br": 2.57, "Rb–Br": 3.62}, "neighbours": {"Rb": "10 Br (4 at 3.62, 4 at 3.63 and 2 at 3.71 Å)", "Mo": "1 O at 1.68 Å and 5 Br (4 at 2.57 and 1 at 2.71 Å) [MoOBr₅ octahedron, uneven bonds, angles 85 to 95°]", "O": "1 Mo at 1.68 Å", "Br1": "1 Mo at 2.71 Å and 4 Rb at 3.71 Å", "Br2": "1 Mo at 2.57 Å and 4 Rb (2 at 3.62 and 2 at 3.63 Å)"}, "shortest_distances_of_other_pairs_Å": {"Rb–O": 3.76}, "lowest_mixture_of_other_formulas": [{"formula": "Rb3Mo2Br9", "space_group": "P6_3/mmc", "share_of_atoms": 0.389, "formation_energy_eV_per_atom": -1.406, "structure_is_from": "the Materials Project"}, {"formula": "RbBr3", "space_group": "Pnma", "share_of_atoms": 0.333, "formation_energy_eV_per_atom": -1.063, "structure_is_by_analogy": true}, {"formula": "MoO2", "space_group": "P4_2/mnm", "share_of_atoms": 0.167, "formation_energy_eV_per_atom": -2.067, "structure_is_from": "the Materials Project"}, {"formula": "RbBr", "space_group": "Pm-3m", "share_of_atoms": 0.111, "formation_energy_eV_per_atom": -1.985, "structure_is_from": "the Materials Project"}], "energy_above_that_mixture_meV_per_atom": 13}, "notes_on_the_results": {"notes": ["The RbBr in the mixture lies 3 meV per atom below its usual form, which is in space group Fm-3m (COD 9009737).", "The relaxed crystal is itself among the listed phases, one built by analogy with a form of Rb₂MoOCl₅.", "Occupations of the d shells' natural orbitals, out of 1 for each spin, with U = 2.7 eV on Mo: Mo, majority 0.99, 0.47, 0.46, 0.39 × 2 and minority 0.45, 0.43, 0.31 × 2, 0.16.", "The electrons with a U may settle in several states, and this is the lowest that a search found in this cell.", "The gap in r²SCAN+U+rVV10 may be too narrow, but a U on Mo or W can also open a gap in a crystal that is really a metal."]}, "run_times": {"relaxation_and_ground_state": ["The learned potential PET-MAD, first guess at the structure, which DFT may not use (9 atoms): 13 s on 4 vCPUs (Intel Xeon).", "r²SCAN+U+rVV10 single point, 11 runs: from 8 s (9 atoms, 3×3×3 k-mesh, spin-polarised) to 47 s (9 atoms, 144 k-points, spin-polarised) on 4 vCPUs, summing to 3.3 min.", "r²SCAN+U+rVV10 single point, 3 runs (18 atoms, spin-polarised): from 6 s (32 k-points, light settings) to 15 s (72 k-points) on 16 vCPUs (AMD EPYC), summing to 34 s.", "r²SCAN+U+rVV10 search for the lowest filling of the orbitals, 2 runs (spin-polarised, light settings): 13 s (9 atoms, 2×2×2 k-mesh) and 21 s (18 atoms, 4 k-points) on 4 vCPUs (AMD EPYC).", "r²SCAN+U+rVV10 relaxation (9 atoms, 3×3×3 k-mesh, spin-polarised, 6 steps): 16 s on 4 vCPUs (AMD EPYC).", "r²SCAN+U+rVV10 single point with band energies, 2 runs (18 atoms, 72 k-points, spin-polarised): 20 s (bands at 16 k-points) and 40 s (bands at 43 k-points) on 16 vCPUs (AMD EPYC).", "Together these used 42 vCPU-minutes."]}}